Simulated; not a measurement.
{"film": "amorphous In–Ga oxide (In:Ga = 1:5)", "defect": "none", "method": "Plane-wave PAW DFT in VASP 6.6.1, with the potentials In_d, Ga_d_GW, Zn, O and H, at 450 eV, in a periodic amorphous cell of about 72 metal atoms, made self-consistent at the one k-point (¼, ¼, ¼). Each run begins with a rough one in PBEsol, which in a charged cell gives a BRMIX warning, as it starts from neutral atoms. Every run is a single point at a structure that r²SCAN relaxed in our DFT code, in a cell that a learned potential had quenched. The O K edge is the absorption of X-rays by one O's 1s electron, in the dipole approximation, as the mean of three polarisations. The cell is made self-consistent, without spin, with a whole 1s electron or half of one taken from that O and from the cell, in the meta-GGA r²SCAN or LAK. With that density held, the empty levels are found at four special k-points. A line's energy is its level, plus the cost in total energy of the whole hole in the same functional, plus one constant for each method, which puts crystalline ZnO's highest peak at 537.6 eV, the median of seven published spectra, which span 1.1 eV. Lines are Gaussians, 1 eV wide at half height, and there are no vibrations or excitations of a second electron. Everything is for 528 to 548 eV. The edge is where the cross-section first reaches 0.25 Mb, the mean energy is weighted by it, and a peak is a maximum that stands out by 3% of the highest. An initial-state shift is the depth of r²SCAN's 1s level with no hole, less the mean in the perfect cell. The O were drawn at random. In, Ga and Zn count as bonded to O within 2.65, 2.35 and 2.5 Å, and to H within 2.45, 2.2 and 2.25, and H to O within 1.3.", "film's_making": "The film is modelled by 8 cubic, periodic and stoichiometric cells of 180 atoms, with no surface and no hydrogen of their own. A learned potential cooled each from a melt, at 10 K/ps from 1,900 to 700 K, at no pressure. r²SCAN relaxed the cells to zero pressure, though a cube keeps a shear stress of about 1 GPa, and aged them: it put a vacancy (neutral, and +2) or a proton at each O, or a hydride beside each metal atom, relaxed, undid that and relaxed again, and kept any form that was over 0.04 eV lower with no O–O or metal–metal bond. A wider search can still find lower ones. A sputtered or ALD film isn't made so, and its structure may differ.", "known_errors": "At three sites in r²SCAN with a whole hole, a 3×3×3 mesh in place of the four k-points changed the cross-section by 1% on average, and moved the edge and peaks by at most 0.1 eV, though a faint peak can come or go. No larger cell was tried, and no second code has repeated a spectrum.", "lab_check": "Six measured peaks of crystalline β-Ga₂O₃, In₂O₃ and Mg(OH)₂ were compared with our nearest ones. On the scale that we had fixed beforehand, from the highest peaks of ZnO and MgO, r²SCAN's with a whole hole were 1.0 eV off on average, or 30% of the peaks' spacing, which misses our bar of 15%. That matched different peaks of MgO, so after seeing the spectra we set the scale here on ZnO alone. On it the miss is 0.5 eV (15%) with a whole hole in either functional, which is no fresh test. Half a hole does as well on the oxides, but gives no separate first peak in the hydroxide. The heights weren't checked, and we found no measured spectrum of a film like these or of a defect.", "series": "O K edges: perfect cells of amorphous In–Ga oxide (In:Ga = 1:5)", "cell": {"name": "cell 8", "atoms": "In12 Ga60 O108", "side_Å": 12.98, "film's_density_g/cm³": 5.5}, "atoms": [{"O": "atom 174", "neighbours_(and_how_many_O_each_metal_has)": "Ga at 1.84 Å (5 O), Ga at 1.96 Å (5 O), Ga at 1.98 Å (5 O), Ga at 2.21 Å (5 O)", "initial-state_shift_in_r²SCAN_eV": -0.04, "cross-section_in_Mb_at_every_0.5_eV_from_528_eV": {"r²SCAN, whole hole": "0.00 0.00 0.00 0.00 0.00 0.00 0.00 0.01 0.03 0.10 0.27 0.63 1.01 1.14 1.03 0.84 0.72 0.68 0.65 0.63 0.61 0.68 0.83 0.90 0.87 0.76 0.68 0.73 0.76 0.65 0.54 0.47 0.41 0.40 0.44 0.44 0.39 0.35 0.34 0.35 0.36"}, "peaks_in_eV_(and_Mb)": {"r²SCAN, whole hole": "534.5 (1.14), 539.6 (0.90), 541.8 (0.77), 545.2 (0.45)", "r²SCAN, half a hole": "534.9 (0.96), 539.7 (1.01), 541.5 (0.96)", "LAK, whole hole": "534.5 (1.07), 539.7 (0.85), 541.9 (0.72)"}, "edge_eV": {"r²SCAN, whole hole": 532.96, "r²SCAN, half a hole": 532.87, "LAK, whole hole": 532.91}, "mean_energy_eV": {"r²SCAN, whole hole": 539.34, "r²SCAN, half a hole": 539.76, "LAK, whole hole": 539.35}}, {"O": "atom 79", "neighbours_(and_how_many_O_each_metal_has)": "Ga at 1.86 Å (4 O), Ga at 1.87 Å (4 O), In at 2.17 Å (6 O)", "initial-state_shift_in_r²SCAN_eV": -0.36, "cross-section_in_Mb_at_every_0.5_eV_from_528_eV": {"r²SCAN, whole hole": "0.00 0.00 0.00 0.00 0.00 0.00 0.01 0.04 0.11 0.26 0.49 0.74 0.95 0.93 0.76 0.74 0.78 0.87 0.99 1.03 1.05 1.01 0.92 0.81 0.73 0.64 0.46 0.35 0.32 0.31 0.30 0.29 0.33 0.38 0.38 0.32 0.29 0.32 0.32 0.29 0.28"}, "peaks_in_eV_(and_Mb)": {"r²SCAN, whole hole": "534.2 (0.98), 538.0 (1.05), 544.7 (0.39)", "r²SCAN, half a hole": "534.3 (0.80), 538.3 (1.30), 539.9 (1.13), 544.4 (0.47)", "LAK, whole hole": "534.2 (0.95), 538.0 (0.99), 544.7 (0.38), 546.7 (0.32)"}, "edge_eV": {"r²SCAN, whole hole": 532.47, "r²SCAN, half a hole": 532.44, "LAK, whole hole": 532.46}, "mean_energy_eV": {"r²SCAN, whole hole": 538.64, "r²SCAN, half a hole": 539.12, "LAK, whole hole": 538.64}}, {"O": "atom 135", "neighbours_(and_how_many_O_each_metal_has)": "Ga at 1.84 Å (4 O), Ga at 1.85 Å (4 O), In at 2.19 Å (6 O)", "initial-state_shift_in_r²SCAN_eV": -0.04, "cross-section_in_Mb_at_every_0.5_eV_from_528_eV": {"r²SCAN, whole hole": "0.00 0.00 0.00 0.00 0.00 0.00 0.00 0.02 0.07 0.18 0.40 0.77 1.15 1.22 1.03 0.78 0.67 0.70 0.75 0.83 0.90 0.88 0.78 0.72 0.67 0.62 0.59 0.57 0.52 0.42 0.35 0.32 0.30 0.29 0.30 0.31 0.29 0.28 0.30 0.32 0.31"}, "peaks_in_eV_(and_Mb)": {"r²SCAN, whole hole": "534.3 (1.23), 538.2 (0.91)", "r²SCAN, half a hole": "534.6 (1.11), 538.2 (1.07)", "LAK, whole hole": "534.4 (1.23), 538.1 (0.89)"}, "edge_eV": {"r²SCAN, whole hole": 532.7, "r²SCAN, half a hole": 532.78, "LAK, whole hole": 532.68}, "mean_energy_eV": {"r²SCAN, whole hole": 538.66, "r²SCAN, half a hole": 539.09, "LAK, whole hole": 538.64}}, {"O": "atom 155", "neighbours_(and_how_many_O_each_metal_has)": "Ga at 1.84 Å (5 O), Ga at 1.87 Å (4 O), Ga at 1.97 Å (6 O)", "initial-state_shift_in_r²SCAN_eV": -0.2, "cross-section_in_Mb_at_every_0.5_eV_from_528_eV": {"r²SCAN, whole hole": "0.00 0.00 0.00 0.00 0.00 0.00 0.00 0.01 0.04 0.11 0.22 0.42 0.72 1.22 1.66 1.36 0.77 0.57 0.69 0.84 0.94 0.99 0.90 0.68 0.53 0.50 0.50 0.51 0.49 0.43 0.38 0.34 0.30 0.29 0.31 0.33 0.35 0.37 0.41 0.42 0.38"}, "peaks_in_eV_(and_Mb)": {"r²SCAN, whole hole": "535.0 (1.67), 538.4 (0.99)", "r²SCAN, half a hole": "535.4 (1.57), 538.6 (1.28), 546.9 (0.49)", "LAK, whole hole": "535.0 (1.63), 538.3 (0.94)"}, "edge_eV": {"r²SCAN, whole hole": 533.09, "r²SCAN, half a hole": 533.38, "LAK, whole hole": 533.07}, "mean_energy_eV": {"r²SCAN, whole hole": 538.9, "r²SCAN, half a hole": 539.37, "LAK, whole hole": 538.88}}, {"O": "atom 97", "neighbours_(and_how_many_O_each_metal_has)": "Ga at 1.81 Å (4 O), Ga at 1.84 Å (4 O), In at 2.25 Å (6 O)", "initial-state_shift_in_r²SCAN_eV": -0.07, "cross-section_in_Mb_at_every_0.5_eV_from_528_eV": {"r²SCAN, whole hole": "0.00 0.00 0.00 0.00 0.00 0.00 0.00 0.03 0.09 0.22 0.47 0.72 0.88 0.88 0.82 0.91 1.00 1.07 1.15 1.15 0.96 0.77 0.65 0.55 0.47 0.42 0.40 0.41 0.40 0.39 0.40 0.40 0.39 0.39 0.39 0.37 0.30 0.27 0.30 0.31 0.30"}, "peaks_in_eV_(and_Mb)": {"r²SCAN, whole hole": "534.2 (0.90), 537.2 (1.17)", "r²SCAN, half a hole": "537.7 (1.35)", "LAK, whole hole": "537.2 (1.10)"}, "edge_eV": {"r²SCAN, whole hole": 532.56, "r²SCAN, half a hole": 532.69, "LAK, whole hole": 532.52}, "mean_energy_eV": {"r²SCAN, whole hole": 538.66, "r²SCAN, half a hole": 539.14, "LAK, whole hole": 538.63}}, {"O": "atom 160", "neighbours_(and_how_many_O_each_metal_has)": "Ga at 1.82 Å (4 O), Ga at 1.92 Å (5 O), Ga at 2.02 Å (5 O)", "initial-state_shift_in_r²SCAN_eV": -0.4, "cross-section_in_Mb_at_every_0.5_eV_from_528_eV": {"r²SCAN, whole hole": "0.00 0.00 0.00 0.00 0.00 0.00 0.01 0.03 0.09 0.24 0.45 0.77 1.19 1.20 0.92 0.83 0.78 0.67 0.63 0.64 0.66 0.63 0.65 0.71 0.71 0.65 0.64 0.61 0.51 0.44 0.42 0.41 0.40 0.40 0.38 0.38 0.43 0.45 0.41 0.40 0.43"}, "peaks_in_eV_(and_Mb)": {"r²SCAN, whole hole": "534.2 (1.27), 539.7 (0.72), 546.3 (0.45)", "r²SCAN, half a hole": "534.3 (1.13), 539.7 (0.85), 546.0 (0.51)", "LAK, whole hole": "534.2 (1.21), 539.8 (0.69), 546.4 (0.43)"}, "edge_eV": {"r²SCAN, whole hole": 532.53, "r²SCAN, half a hole": 532.67, "LAK, whole hole": 532.51}, "mean_energy_eV": {"r²SCAN, whole hole": 539.05, "r²SCAN, half a hole": 539.42, "LAK, whole hole": 539.04}}, {"O": "atom 102", "neighbours_(and_how_many_O_each_metal_has)": "Ga at 1.88 Å (4 O), Ga at 1.90 Å (5 O), Ga at 1.91 Å (5 O)", "initial-state_shift_in_r²SCAN_eV": 0.52, "cross-section_in_Mb_at_every_0.5_eV_from_528_eV": {"r²SCAN, whole hole": "0.00 0.00 0.00 0.00 0.00 0.00 0.00 0.01 0.04 0.12 0.22 0.41 0.76 1.16 1.43 1.52 1.35 1.00 0.78 0.66 0.69 0.78 0.80 0.70 0.51 0.47 0.55 0.52 0.43 0.39 0.34 0.29 0.27 0.25 0.23 0.22 0.23 0.23 0.25 0.28 0.30"}, "peaks_in_eV_(and_Mb)": {"r²SCAN, whole hole": "535.4 (1.52), 538.9 (0.81), 541.1 (0.55)", "r²SCAN, half a hole": "536.0 (1.65), 539.1 (1.09), 541.0 (0.75)", "LAK, whole hole": "535.5 (1.49), 538.9 (0.75), 541.2 (0.54)"}, "edge_eV": {"r²SCAN, whole hole": 533.11, "r²SCAN, half a hole": 533.17, "LAK, whole hole": 533.07}, "mean_energy_eV": {"r²SCAN, whole hole": 538.39, "r²SCAN, half a hole": 538.88, "LAK, whole hole": 538.36}}, {"O": "atom 139", "neighbours_(and_how_many_O_each_metal_has)": "Ga at 1.89 Å (5 O), Ga at 1.95 Å (6 O), Ga at 2.02 Å (5 O)", "initial-state_shift_in_r²SCAN_eV": -0.09, "cross-section_in_Mb_at_every_0.5_eV_from_528_eV": {"r²SCAN, whole hole": "0.00 0.00 0.00 0.00 0.00 0.00 0.02 0.07 0.19 0.48 0.81 0.98 1.09 1.04 0.83 0.63 0.63 0.76 0.73 0.59 0.55 0.63 0.68 0.67 0.66 0.66 0.61 0.56 0.58 0.53 0.44 0.41 0.45 0.48 0.44 0.38 0.35 0.35 0.36 0.36 0.33"}, "peaks_in_eV_(and_Mb)": {"r²SCAN, whole hole": "534.1 (1.09), 536.7 (0.78), 539.1 (0.68), 544.5 (0.48)", "r²SCAN, half a hole": "534.5 (1.20), 536.6 (0.87), 540.1 (0.91), 541.9 (0.78), 544.4 (0.63)", "LAK, whole hole": "534.1 (1.04), 536.6 (0.75), 539.3 (0.64), 544.4 (0.48)"}, "edge_eV": {"r²SCAN, whole hole": 532.14, "r²SCAN, half a hole": 532.0, "LAK, whole hole": 532.09}, "mean_energy_eV": {"r²SCAN, whole hole": 538.81, "r²SCAN, half a hole": 539.12, "LAK, whole hole": 538.8}}], "mean_spectrum_of_those_atoms": {"cross-section_in_Mb_at_every_0.5_eV_from_528_eV": {"r²SCAN, whole hole": "0.00 0.00 0.00 0.00 0.00 0.00 0.01 0.03 0.08 0.21 0.42 0.68 0.97 1.10 1.06 0.95 0.84 0.79 0.80 0.80 0.80 0.80 0.78 0.72 0.65 0.59 0.55 0.53 0.50 0.44 0.39 0.37 0.36 0.36 0.36 0.34 0.33 0.33 0.34 0.34 0.34", "r²SCAN, half a hole": "0.00 0.00 0.00 0.00 0.00 0.01 0.02 0.05 0.11 0.20 0.33 0.53 0.76 0.91 0.98 1.02 0.97 0.95 0.93 0.91 0.95 0.98 0.97 0.93 0.87 0.80 0.74 0.71 0.66 0.57 0.51 0.47 0.46 0.46 0.44 0.41 0.39 0.39 0.39 0.39 0.38", "LAK, whole hole": "0.00 0.00 0.00 0.00 0.00 0.00 0.01 0.03 0.09 0.23 0.42 0.67 0.94 1.07 1.05 0.95 0.83 0.77 0.76 0.76 0.76 0.75 0.73 0.68 0.62 0.57 0.53 0.51 0.49 0.44 0.40 0.37 0.36 0.36 0.35 0.33 0.32 0.32 0.33 0.33 0.33"}, "peaks_in_eV_(and_Mb)": {"r²SCAN, whole hole": "534.6 (1.10)", "r²SCAN, half a hole": "535.4 (1.02), 538.7 (0.98)", "LAK, whole hole": "534.6 (1.07)"}, "edge_eV": {"r²SCAN, whole hole": 532.6, "r²SCAN, half a hole": 532.7, "LAK, whole hole": 532.57}, "mean_energy_eV": {"r²SCAN, whole hole": 538.81, "r²SCAN, half a hole": 539.24, "LAK, whole hole": 538.8}}, "run_times": ["r²SCAN ground state, with core levels and field gradients, in VASP (180 atoms): 735 s on 16 vCPUs (Intel Xeon).", "r²SCAN single point with a core hole, and its absorption at that density, in VASP, 8 runs (180 atoms): 2,269 to 3,194 s each on 16 vCPUs (AMD EPYC, Intel Xeon).", "r²SCAN single point with half a core hole, and its absorption at that density, in VASP, 8 runs (180 atoms): 2,249 to 3,431 s each on 16 vCPUs (AMD EPYC, Intel Xeon).", "LAK single point with a core hole, and its absorption at that density, in VASP, 8 runs (180 atoms): 2,271 to 3,475 s each on 16 vCPUs (AMD EPYC, Intel Xeon).", "LAK ground state, with core levels and field gradients, in VASP (180 atoms): 1,049 s on 16 vCPUs (AMD EPYC)."]}